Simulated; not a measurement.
{"material": "amorphous SiO₂/largely crystalline HfO₂ with an oxide layer of 50% Al and 50% W", "family": "dipole layers between amorphous silica and largely crystalline hafnia", "design": {"dopant": "Al", "codopant": "W", "share": 50}, "added_cations_1e14_per_cm2": {"Al": 3.63, "W": 3.63}, "method": "Learned potentials made this structure. NEP89 quenched the two films, and PET-MAD relaxed them, and then, with every mass set to 25 u, melted the middle of the stack at 5000 K, held it at 3200 K for 4.5 ps, cooled it to 1400 K in 9 ps and then to 100 K, and relaxed it. r²SCAN at 500 eV (PAW, Γ point, dipole correction) then relaxed it for up to 12 steps, towards 0.12 eV/Å. Atoms tagged 0 stayed where the potentials put them, and those tagged 2 moved as one body. The undoped stacks' and crystalline oxides' values were calculated beforehand in the DFT code, with the same PAW files. A threshold shift is the vacuum step of a blank, which is the same stack with a layer of HfO₂, less this stack's.", "check_against_measurements": "This method missed its check: for six elements, differences between mean shifts were 0.32 V off, where 0.25 was allowed and predicting no change gives 0.44. That supports a large change's direction, and not its size. The other quantities are unchecked. Measured with Al alone, in other stacks: +40 mV for each 10¹⁴/cm² (Suarez-Segovia et al., IEEE Electron Device Letters), and +0.12 V for 0.56 nm of its oxide (Zheng et al., IEEE Transactions on Electron Devices, 2022). No measured shift was compared for W.", "limits": "There is no silicon channel, gate metal or fixed charge, and the layer was put at the interface by hand. The potentials have no explicit long-range electrostatics. PET-MAD's energies favour large dipoles more than r²SCAN's do, so it probably exaggerates differences between layers. The slab's free faces can set its gap. The melt's height is fixed by an assumed volume for each oxide, which the added thickness mostly repeats.", "note": "This is one small glass. Its step scatters from glass to glass by 0.6 to 1.2 V, depending on the layer, so only the mean of many is a prediction. A state's shares are as the DFT code divides it among the atoms, and another division would give other shares.", "zero_of_the_shifts": "The blank only adds HfO₂ to HfO₂, which should shift nothing, yet its vacuum step lies 0.26 ± 0.05 V from that of the stack with no layer, for an unknown cause. So the zero of these shifts is unsure by about that much, and those from the blank were mostly more negative than the measured ones.", "threshold_shift_of_all_cells_V": {"mean": 0.095, "standard_error": 0.073, "cells": 124, "mean_from_the_stack_with_no_layer": 0.362}, "r2SCAN": {"vacuum_step_hafnia_less_silica_eV": -1.232, "slab_gap_eV": 3.197, "highest_filled_state_shares": {"O": 0.95, "Si": 0.0, "Hf": 0.05, "Al": 0.0, "W": 0.0}, "lowest_empty_state_shares": {"O": 0.39, "Si": 0.01, "Hf": 0.04, "Al": 0.02, "W": 0.54}, "threshold_shift_V": -0.598, "largest_force_left_eV_per_angstrom": 0.076, "dopants": {"Al": {"effective_coordination_number": 4.17, "oxygen_bond_angstrom": 1.772, "share_of_its_oxygens_on_Si": 0.29, "share_of_its_oxygens_on_Hf": 0.29}, "W": {"effective_coordination_number": 4.37, "oxygen_bond_angstrom": 1.81, "share_of_its_oxygens_on_Si": 0.11, "share_of_its_oxygens_on_Hf": 0.5}}, "Si_O_Si_bridges": 43, "oxygens_on_one_Si": 10, "O_O_bonds": 0}, "structure_from_the_learned_potentials": {"cell_angstrom": [10.5, 10.5, 30.0], "elements": "O O Si O O Si O O O O Si Si O Si O O Si Si Si O Si O O O Si Si O O O O Si Si O O O O Si O O O O O Si O Si Si O Si O O O O Si O O O O O O O O Si O Si Si Si O O Si O O O O O Hf O O O O O O Hf Hf Hf Hf O Hf Hf O O O O O O O Hf O Hf O O O O O O Hf O Hf Hf O O Hf O Hf O O O O O Hf Hf Hf O O Hf O O O Hf O O O Hf Hf O O Hf O O O O Hf Hf O O Al O O O W O O O Al O O O O O O O O O O O W Al O W W Al", "tags": "10011100110111100111001010010100011010000001010000110001011001111111010121122121211112211111222221211221122211222122111111112222111221221211222211111111111111111111111111", "positions_angstrom": [[10.348, 5.506, 11.589], [4.109, 6.675, 7.604], [1.584, 4.051, 8.127], [9.389, 9.805, 12.35], [7.669, 5.8, 11.107], [1.334, 5.65, 10.872], [2.352, 7.379, 5.85], [8.678, 5.124, 7.744], [3.296, 1.47, 10.595], [8.674, 3.281, 9.827], [1.629, 8.667, 6.571], [9.015, 6.466, 11.722], [0.212, 1.075, 14.758], [1.611, 8.673, 9.765], [4.905, 0.816, 12.512], [1.655, 8.47, 8.197], [7.398, 9.168, 8.66], [1.625, 0.324, 14.49], [6.056, 0.218, 11.533], [4.571, 5.293, 13.607], [3.836, 0.393, 6.429], [2.869, 3.189, 7.659], [1.517, 9.22, 14.382], [0.127, 3.354, 7.963], [3.874, 6.141, 12.376], [7.943, 5.652, 6.38], [7.91, 9.407, 5.56], [0.364, 9.64, 10.168], [6.96, 10.434, 7.74], [1.552, 7.195, 10.406], [5.672, 6.67, 8.024], [6.789, 10.482, 6.119], [5.194, 10.15, 5.879], [2.976, 9.479, 10.04], [2.29, 0.804, 13.07], [5.534, 3.272, 6.785], [9.432, 9.273, 10.828], [0.074, 8.82, 6.083], [6.182, 8.06, 8.719], [6.534, 6.389, 6.692], [7.602, 4.289, 5.508], [2.514, 9.981, 6.177], [3.943, 3.288, 6.429], [5.359, 10.355, 10.115], [9.007, 8.393, 6.286], [3.466, 1.508, 12.229], [3.984, 0.674, 8.034], [2.973, 6.073, 6.598], [8.116, 2.613, 7.41], [3.692, 1.853, 5.675], [8.39, 3.029, 12.492], [1.562, 4.534, 9.708], [9.042, 3.619, 8.258], [3.614, 4.779, 5.775], [7.008, 1.477, 5.475], [4.998, 6.11, 11.221], [8.846, 6.849, 5.733], [2.498, 5.384, 11.962], [7.091, 6.192, 16.331], [8.65, 8.45, 7.884], [5.913, 5.393, 8.992], [3.865, 0.262, 9.622], [7.169, 1.329, 11.121], [7.651, 2.839, 11.01], [4.338, 3.742, 14.02], [6.223, 5.299, 10.582], [9.353, 7.675, 10.743], [6.279, 3.716, 10.95], [7.038, 2.917, 6.244], [8.104, 9.729, 9.996], [1.665, 5.462, 7.349], [3.564, 3.01, 12.826], [0.458, 6.027, 24.519], [0.481, 1.845, 17.534], [6.106, 4.751, 20.685], [8.098, 7.768, 22.51], [5.378, 0.773, 22.705], [9.395, 1.986, 20.608], [8.143, 2.517, 24.465], [6.769, 6.24, 21.58], [0.453, 2.527, 24.524], [5.143, 9.735, 19.137], [2.196, 8.893, 20.324], [2.409, 0.452, 17.759], [5.211, 2.439, 18.764], [0.451, 9.53, 24.525], [6.851, 4.268, 24.092], [7.906, 7.452, 20.481], [2.534, 0.677, 15.817], [6.941, 3.456, 19.334], [6.839, 9.059, 19.97], [1.348, 5.926, 17.418], [8.099, 4.266, 22.507], [8.143, 9.513, 24.471], [5.378, 4.273, 22.702], [1.6, 7.778, 24.096], [0.128, 0.775, 22.708], [0.564, 2.03, 19.488], [2.848, 7.784, 22.509], [4.619, 2.953, 20.734], [1.157, 0.036, 19.679], [8.098, 0.765, 22.512], [5.378, 7.776, 22.704], [4.471, 0.776, 17.866], [7.513, 4.743, 17.758], [0.126, 7.778, 22.709], [4.263, 2.524, 22.991], [6.849, 7.768, 24.095], [8.808, 0.078, 18.392], [6.666, 9.49, 12.369], [1.598, 0.778, 24.099], [8.148, 6.012, 24.465], [9.514, 2.522, 22.994], [6.214, 0.92, 19.697], [5.702, 2.521, 24.519], [2.894, 9.529, 24.47], [9.449, 4.732, 17.96], [3.143, 9.189, 18.542], [0.117, 5.85, 19.232], [8.049, 9.527, 13.731], [3.004, 4.127, 20.258], [4.562, 6.178, 16.692], [0.711, 9.499, 17.238], [8.092, 0.399, 20.397], [2.849, 4.276, 22.506], [2.899, 6.028, 24.46], [2.896, 2.531, 24.468], [9.516, 6.022, 22.993], [4.243, 5.637, 20.763], [9.203, 9.346, 20.901], [9.468, 6.134, 20.803], [9.512, 9.525, 22.997], [6.847, 0.768, 24.096], [2.599, 2.095, 19.245], [5.705, 6.022, 24.516], [4.266, 6.025, 22.988], [3.91, 4.161, 18.459], [0.128, 4.273, 22.708], [1.51, 7.149, 19.847], [4.103, 9.439, 20.832], [1.603, 4.275, 24.094], [4.261, 9.525, 22.995], [5.701, 9.521, 24.523], [2.849, 0.782, 22.513], [10.394, 2.31, 15.92], [5.89, 8.633, 17.472], [4.164, 8.344, 15.326], [8.779, 9.216, 15.845], [5.58, 7.561, 16.105], [6.808, 7.902, 14.702], [7.657, 0.978, 14.116], [3.622, 3.737, 15.454], [8.018, 6.411, 14.736], [9.298, 7.682, 18.448], [1.925, 6.486, 14.764], [5.915, 3.533, 17.052], [8.691, 7.079, 13.203], [3.544, 7.634, 12.804], [0.638, 3.891, 15.448], [7.776, 4.707, 14.32], [5.824, 2.978, 14.175], [9.673, 6.434, 15.569], [0.994, 4.101, 19.892], [6.942, 6.036, 19.134], [9.505, 9.209, 17.471], [2.742, 8.042, 14.261], [8.664, 2.754, 15.745], [7.65, 2.866, 14.189], [0.744, 5.642, 15.791], [4.408, 4.449, 16.805]]}, "structure_after_r2SCAN": {"cell_angstrom": [10.5, 10.5, 30.0], "elements": "O O Si O O Si O O O O Si Si O Si O O Si Si Si O Si O O O Si Si O O O O Si Si O O O O Si O O O O O Si O Si Si O Si O O O O Si O O O O O O O O Si O Si Si Si O O Si O O O O O Hf O O O O O O Hf Hf Hf Hf O Hf Hf O O O O O O O Hf O Hf O O O O O O Hf O Hf Hf O O Hf O Hf O O O O O Hf Hf Hf O O Hf O O O Hf O O O Hf Hf O O Hf O O O O Hf Hf O O Al O O O W O O O Al O O O O O O O O O O O W Al O W W Al", "tags": "10011100110111100111001010010100011010000001010000110001011001111111010121122121211112211111222221211221122211222122111111112222111221221211222211111111111111111111111111", "positions_angstrom": [[10.459, 5.526, 11.571], [4.109, 6.675, 7.604], [1.584, 4.051, 8.127], [9.446, 9.807, 12.319], [7.789, 5.783, 11.02], [1.436, 5.678, 10.852], [2.352, 7.379, 5.85], [8.678, 5.124, 7.744], [3.382, 1.529, 10.572], [8.702, 3.289, 9.828], [1.629, 8.667, 6.571], [9.115, 6.467, 11.662], [0.331, 1.135, 14.72], [1.652, 8.706, 9.759], [4.972, 0.858, 12.504], [1.655, 8.47, 8.197], [7.398, 9.168, 8.66], [1.739, 0.383, 14.439], [6.114, 0.242, 11.528], [4.673, 5.356, 13.586], [3.836, 0.393, 6.429], [2.869, 3.189, 7.659], [1.642, 9.279, 14.337], [0.127, 3.354, 7.963], [3.99, 6.201, 12.343], [7.943, 5.652, 6.38], [7.91, 9.407, 5.56], [0.401, 9.672, 10.148], [6.96, 10.434, 7.74], [1.634, 7.233, 10.414], [5.672, 6.67, 8.024], [6.789, 10.482, 6.119], [5.194, 10.15, 5.879], [3.01, 9.521, 10.036], [2.354, 0.87, 13.006], [5.534, 3.272, 6.785], [9.472, 9.278, 10.793], [0.074, 8.82, 6.083], [6.182, 8.06, 8.719], [6.534, 6.389, 6.692], [7.602, 4.289, 5.508], [2.514, 9.981, 6.177], [3.943, 3.288, 6.429], [5.408, 10.379, 10.113], [9.007, 8.393, 6.286], [3.552, 1.572, 12.204], [3.984, 0.674, 8.034], [2.973, 6.073, 6.598], [8.116, 2.613, 7.41], [3.692, 1.853, 5.675], [8.456, 3.072, 12.498], [1.617, 4.549, 9.697], [9.042, 3.619, 8.258], [3.614, 4.779, 5.775], [7.008, 1.477, 5.475], [5.154, 6.199, 11.233], [8.846, 6.849, 5.733], [2.641, 5.413, 11.9], [7.238, 6.287, 16.298], [8.65, 8.45, 7.884], [5.913, 5.393, 8.992], [3.913, 0.29, 9.621], [7.232, 1.352, 11.131], [7.698, 2.866, 11.029], [4.441, 3.807, 14.008], [6.308, 5.319, 10.564], [9.425, 7.683, 10.682], [6.328, 3.746, 10.98], [7.038, 2.917, 6.244], [8.119, 9.725, 9.992], [1.665, 5.462, 7.349], [3.665, 3.062, 12.825], [0.64, 6.2, 24.441], [0.677, 1.944, 17.465], [6.28, 4.919, 20.605], [8.28, 7.941, 22.432], [5.56, 0.946, 22.627], [9.592, 2.12, 20.501], [8.324, 2.689, 24.386], [6.952, 6.398, 21.512], [0.634, 2.7, 24.446], [5.324, 9.86, 19.065], [2.392, 9.009, 20.232], [2.587, 0.56, 17.676], [5.331, 2.548, 18.719], [0.633, 9.703, 24.447], [7.032, 4.441, 24.014], [8.09, 7.599, 20.407], [2.689, 0.749, 15.729], [7.086, 3.568, 19.28], [7.022, 9.198, 19.885], [1.496, 5.998, 17.35], [8.28, 4.438, 22.428], [8.324, 9.686, 24.392], [5.559, 4.446, 22.624], [1.782, 7.951, 24.018], [0.309, 0.948, 22.63], [0.773, 2.172, 19.412], [3.03, 7.957, 22.431], [4.766, 3.109, 20.69], [1.382, 0.179, 19.61], [8.28, 0.938, 22.434], [5.559, 7.949, 22.626], [4.633, 0.891, 17.792], [7.674, 4.816, 17.708], [0.307, 7.95, 22.631], [4.444, 2.696, 22.913], [7.03, 7.941, 24.016], [8.979, 0.216, 18.31], [6.727, 9.53, 12.381], [1.78, 0.951, 24.021], [8.329, 6.185, 24.387], [9.695, 2.695, 22.915], [6.369, 1.051, 19.636], [5.883, 2.694, 24.441], [3.075, 9.702, 24.391], [9.608, 4.828, 17.915], [3.324, 9.289, 18.462], [0.287, 5.963, 19.168], [8.131, 9.6, 13.722], [3.183, 4.31, 20.203], [4.732, 6.284, 16.66], [0.888, 9.616, 17.181], [8.264, 0.558, 20.318], [3.031, 4.449, 22.428], [3.08, 6.201, 24.382], [3.078, 2.704, 24.389], [9.697, 6.195, 22.914], [4.425, 5.818, 20.701], [9.38, 9.513, 20.821], [9.657, 6.294, 20.738], [9.693, 9.698, 22.918], [7.029, 0.941, 24.018], [2.818, 2.261, 19.149], [5.887, 6.194, 24.438], [4.447, 6.198, 22.909], [4.122, 4.346, 18.434], [0.309, 4.446, 22.63], [1.699, 7.251, 19.772], [4.282, 9.589, 20.756], [1.785, 4.448, 24.016], [4.443, 9.698, 22.916], [5.882, 9.694, 24.444], [3.03, 0.955, 22.434], [10.534, 2.386, 15.869], [6.053, 8.766, 17.384], [4.315, 8.418, 15.244], [8.937, 9.286, 15.797], [5.731, 7.656, 16.048], [6.961, 7.961, 14.642], [7.74, 1.033, 14.126], [3.734, 3.839, 15.449], [8.162, 6.467, 14.7], [9.49, 7.804, 18.397], [2.078, 6.55, 14.699], [6.061, 3.615, 16.992], [8.801, 7.056, 13.14], [3.638, 7.697, 12.739], [0.766, 3.955, 15.372], [7.889, 4.75, 14.348], [5.919, 3.036, 14.166], [9.827, 6.509, 15.509], [1.173, 4.234, 19.834], [7.143, 6.151, 19.064], [9.68, 9.332, 17.415], [2.875, 8.113, 14.207], [8.793, 2.793, 15.744], [7.744, 2.921, 14.203], [0.894, 5.705, 15.723], [4.574, 4.559, 16.765]]}, "run_times": ["melt and quench of 2 cells with the learned potential PET-MAD, 64 runs (170 atoms): 2,884 to 5,459 s each on 4 vCPUs (AMD EPYC).", "r²SCAN relaxation, 127 runs (170 atoms): 126 to 1,342 s each on 16 vCPUs (AMD EPYC, Intel Xeon).", "HSE06 single point, 4 runs (170 atoms): 478 to 1,537 s each on 16 vCPUs (AMD EPYC, Intel Xeon)."]}